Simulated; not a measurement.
{"formula": "C8H18Cl4Si2", "space_group": "P-1", "property": "effective masses", "method": {"name": "r²SCAN+rVV10 without spin–orbit coupling or phonons, as the bare bands' conductivity masses, averaged over each edge's carriers at 300 K", "program": "The DFT code and BoltzTraP2 26.3.1", "known_error": "We have no test on crystals of molecules, whose masses depend strongly on the functional, and whose real carriers often hop as small polarons."}, "notes": ["A carrier's mass is the harmonic mean over directions.", "The distance to the next band is the least at one k-point, among the states within 0.1 eV of the edge.", "Coordinates of k are in the reciprocal axes of the conventional cell.", "The remaining notes are on the crystal's structure and ground state.", "In a crystal of molecules, the gap in r²SCAN+rVV10 was typically 35 to 45% narrower than by G₀W₀ in our tests."], "values": {"electron_mass_mₑ": 1.5, "electron_masses_by_direction_mₑ": {"at 4° from [101]": 0.65, "at 24° from [011]": 3.8, "at 26° from [11−1]": 7.1}, "electron_density_of_states_mass_mₑ": 3.6, "effective_density_of_conduction_states_at_300_K_per_cm3": 1.7e+20, "conduction_bottom_at": "zone-boundary point k = (0, 0, 0.5)", "distance_to_the_next_conduction_band_eV": 0.21, "hole_mass_mₑ": 2.6, "hole_masses_by_direction_mₑ": {"at 5° from [011]": 1.0, "at 4° from [1−11]": 8.6, "at 22° from the normal to the bc plane": 17}, "hole_density_of_states_mass_mₑ": 4.5, "effective_density_of_valence_states_at_300_K_per_cm3": 2.4e+20, "valence_top_at": "zone-boundary point k = (0.5, −0.5, 0)", "distance_to_the_next_valence_band_eV": 0.83}, "structure": {"cell": {"a": 6.581, "b": 7.354, "c": 8.675, "alpha": 94.83, "beta": 108.12, "gamma": 112.17}, "sites": [["Si", "2i", 0.017, 0.0192, 0.1405], ["C", "2i", 0.0645, 0.27, 0.255], ["C", "2i", 0.0688, 0.2548, 0.431], ["C", "2i", 0.1366, 0.6755, 0.8376], ["C", "2i", 0.3014, 0.4318, 0.2652], ["H", "2i", 0.1007, 0.8526, 0.5704], ["H", "2i", 0.1071, 0.403, 0.5001], ["H", "2i", 0.1075, 0.5299, 0.7697], ["H", "2i", 0.1447, 0.6612, 0.9635], ["H", "2i", 0.2061, 0.2114, 0.5003], ["H", "2i", 0.3087, 0.7872, 0.847], ["H", "2i", 0.3023, 0.4513, 0.142], ["H", "2i", 0.3322, 0.5764, 0.336], ["H", "2i", 0.4496, 0.3972, 0.328], ["Cl", "2i", 0.2882, 0.2038, 0.857], ["Cl", "2i", 0.2965, 0.9561, 0.2693]], "relaxed_in": "r²SCAN+rVV10", "starting_structure": "a measured one from the Crystallography Open Database"}, "ground_state": {"method": "r²SCAN+rVV10", "program": "dft", "energy_above_hull_meV_per_atom": 49, "magnetic_order": "none"}, "notes_on_the_results": {"notes": ["The remaining notes are on the crystal's structure and ground state.", "Its volume ends 6% smaller than in the measured structure from which it began. The calculation leaves out thermal and zero-point expansion."]}, "run_times": {"this_property": ["r²SCAN+rVV10 single point with band energies, 6 runs (32 atoms, 36 k-points): from 6 s (bands at 1 k-point) to 18 s (bands at 296 k-points) on 16 vCPUs (AMD EPYC), summing to 82 s.", "BoltzTraP2, band interpolation and Boltzmann transport (32 atoms, 3 bands, 610 irreducible k-points): 7 s on 4 vCPUs (AMD EPYC).", "Together these used 22 vCPU-minutes."]}}